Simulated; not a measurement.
{"formula": "Sr2SnGeSe5", "space_group": "Cmc2_1", "property": "Bader charges", "method": {"name": "r²SCAN+rVV10, with Bader's analysis of the density", "program": "our DFT code", "known_error": "In our tests on over 100 crystals, our DFT code's and VASP's mean charges of an element differed by 0.01 e in the median, and by about 0.3 e at most, in perchlorates, where our DFT code's match a calculation with all the electrons."}, "notes": ["Sites are numbered by element in the order of the structure's list, and are given only where an element's atoms differ by 0.05 e or more.", "A Bader charge is not an oxidation state: in a salt it's usually smaller, and in an alloy it also counts how the atoms share the space.", "Our own script averages the atoms' charges, and gives any maximum of the density on a bond between two like atoms of a non-metal or metalloid to those atoms.", "Electrons between the atoms, as in an electride, count as an atom's unless the density has a maximum there.", "The values leave out spin–orbit coupling."], "structure": {"cell": {"a": 4.184, "b": 18.46, "c": 12.707}, "sites": [["Sr", "4a", 0, 0.1191, 0], ["Sr", "4a", 0, 0.124, 0.3503], ["Sn", "4a", 0, 0.2054, 0.6446], ["Ge", "4a", 0, 0.4442, 0.2617], ["Se", "4a", 0, 0.0248, 0.6672], ["Se", "4a", 0, 0.29, 0.9937], ["Se", "4a", 0, 0.3222, 0.3199], ["Se", "4a", 0, 0.3498, 0.6735], ["Se", "4a", 0, 0.4946, 0.9244]], "relaxed_in": "r²SCAN+rVV10", "starting_structure": "a calculated one from the Alexandria database"}, "values": {"mean_charges_e": {"Sr": 1.52, "Sn": 0.98, "Ge": 0.88, "Se": -0.98}, "charges_of_unlike_sites_e": {"Se1": -0.69, "Se2": -1.09, "Se3": -0.88, "Se4": -1.23, "Se5": -1.02}, "mean_basin_volumes_Å3": {"Sr": 19.3, "Sn": 22.9, "Ge": 16.5, "Se": 33.5}}, "ground_state": {"method": "r²SCAN+rVV10", "program": "our DFT code", "energy_above_hull_meV_per_atom": 25, "magnetic_order": "none"}, "run_times": {"this_property": ["Our DFT code, r²SCAN+rVV10 single point with Bader charges (18 atoms, 180 k-points): 56 s on 16 vCPUs (AMD EPYC)."]}}